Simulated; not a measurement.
{"formula": "SrCd2Sb2", "space_group": "P-3m1", "property": "the gap in a hybrid whose exact exchange follows the crystal's screening at every distance", "method": {"name": "a range-separated dielectric-dependent hybrid, starting from the crystal as relaxed in r²SCAN+rVV10", "program": "dft", "run_in": "DD-RSH-CAM", "by_quantity": ["band gap: DD-RSH-CAM; without spin–orbit coupling, which may invert its bands"], "in_general": "DD-RSH-CAM (Chen et al., 2018, Phys. Rev. Materials 2, 073803) has full exact exchange at short range, and at long range a share 1/ε∞, by r²SCAN. Elements beyond Ni bring spin–orbit coupling, except beside some lanthanides. Zero-point motion is omitted. On 37 semiconductors without O or Cu, at measured cells, its mean error was 0.16 eV, and plain HSE06's 0.22. Many oxides' gaps are 0.5 to 1 eV too wide. The DFT code gives the permittivity, the screening and the levels. Our own scripts fit the range, and find the band edges, taking levels between the k-mesh's points from a like hybrid of shorter range."}, "caution": "Some of these results are doubtful; see the notes after them.", "values": {"band_gap_by_DD-RSH-CAM_in_eV": null, "excess_of_the_least_direct_gap_over_the_band_gap_by_DD-RSH-CAM_in_eV": null, "electronic_permittivity_by_r²SCAN": 12.97, "inverse_range_of_the_screening_in_Å⁻¹": 1.17}, "structure": {"cell": {"a": 4.723, "c": 7.816}, "sites": [["Sr", "1a", 0, 0, 0], ["Cd", "2d", "1/3", "2/3", 0.3691], ["Sb", "2d", "1/3", "2/3", 0.7496]], "relaxed_in": "r²SCAN+rVV10", "starting_structure": "a measured one from the Crystallography Open Database"}, "notes_on_the_results": {"notes": ["The DFT code calculated the crystal as relaxed in r²SCAN+rVV10, with no atom moved, and made its orbitals self-consistent in the dielectric-dependent hybrid DD-RSH-CAM. Here its share of exact exchange falls from 100% at short range to 7.7% at long range, and the rest is PBE's. The share is half way down when two electrons are 0.41 Å apart.", "The share at long range is the inverse of the electronic permittivity, which by perturbation theory in r²SCAN is 13.0, the mean of the principal values 11.4, 13.8 and 13.8.", "The inverse range, μ = 1.17 Å⁻¹, is fitted to the screening, as calculated at 626 wavevectors in the random-phase approximation on r²SCAN's bands.", "Band gap in DD-RSH-CAM, without spin–orbit coupling: 0.71 eV, indirect, from Γ to a point near k = (0, 0, 0.09). At their nearest, the two edges' k-points lie 0.08 Å⁻¹ apart. The least direct gap is 0.74 eV, at Γ. Here k is in the reciprocal axes of the conventional cell.", "The gap with the coupling isn't given. The coupling leaves r²SCAN with a gap of only 0.17 eV, so this calculation can't rule out that it inverts the bands, which this hybrid would misjudge."]}, "run_times": {"this_calculation": ["r²SCAN DFPT permittivity and Born charges with their ground state (5 atoms, 288 k-points, 1,125-point k-mesh for the density and further k-points of its own for the field's response): 60 s on 16 vCPUs (AMD EPYC).", "RPA@r²SCAN dielectric matrix at one q-point with its ground state (5 atoms, 4 k-points, 630 empty bands, 150 eV screening cutoff): 7 s on 16 vCPUs (Intel Xeon).", "DD-RSH-CAM single point (5 atoms, 144 k-points): 26 s on 16 vCPUs (AMD EPYC).", "DD-RSH-CAM's screened stand-in single point with band energies (5 atoms, 144 k-points, bands at 3 k-points): 51 s on 16 vCPUs (AMD EPYC).", "r²SCAN+SOC single point with band energies (5 atoms, 108 k-points, with a search for the band edges over many further k-points): 9 s on 16 vCPUs (AMD EPYC).", "Together these used 41 vCPU-minutes."]}}